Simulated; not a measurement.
{"series": "Core levels after adsorption of aniline on hydroxylated crystalline oxides", "what_changes": "the oxide", "about": "These values are gathered from the members' own records, and the series may have further members that aren't given here. A pair of members is compared in the methods that have both. The methods disagree on it if two put it in opposite orders, each by more than any stated margin, and it's otherwise too close to tell if one is within that margin. Signs are counted likewise. A percentage is null where the mean size is within the margin. Agreement between methods doesn't show that they're right.", "quantities": [{"quantity": "N 1s binding energy from the clean face's vacuum level, in eV", "methods_and_checks": ["Plane-wave PAW DFT in VASP 6.6.1, as the difference of total energies with and without a core hole, corrected on a surface for the hole's periodic images. Each functional takes the same structure, which r²SCAN+rVV10 in our DFT code relaxed, mostly from a learned potential's proposal. Each element's binding energies are tied to one measured line, so the functionals' agreement on their size shows little, and it's their changes between members that test them. The runs have a frozen core, and on our test molecules r²SCAN's 2p shifts of Al, Si, P and S were on average 6 to 7% larger than all-electron PySCF's, by up to 0.6 eV, and some metals' were off by as large a share or more. A small shift whose initial- and final-state parts nearly cancel can be off by a larger one. A member with unlike atoms of an element gives the sort that its note names. Unless the quantity names an element, that atom can be of another element from one member to the next, as the one that binds comes first. Outside metals each face has its own zero, its vacuum level, so a change of binding energy between faces includes that of their potentials, and spectra wouldn't show it as it stands. Members can differ in their site and coverage, and their own records have the known errors."], "members": [{"member": "hydroxylated α-Al₂O₃(0001), with 15.3 bridging OH per nm²", "note": "1s of N in aniline (which has no bond to the surface), bonded to 2 H and C", "r²SCAN": 404.77, "HSE06": 404.77, "PBEsol": 404.78}, {"member": "α-cristobalite SiO₂(101) with 4.9 single silanols per nm²", "note": "1s of N in aniline (which has no bond to the surface), bonded to 2 H and C; its sort is unchecked against measurements", "r²SCAN": 405.3, "HSE06": 405.3, "PBEsol": 405.3}, {"member": "hydroxylated anatase TiO₂(001), with 4.7 terminal OH per nm²", "note": "1s of N in aniline, bonded to 2 H and C, and to Ti of the surface", "r²SCAN": 405.66, "HSE06": 405.75, "PBEsol": 405.61}, {"member": "hydroxylated wurtzite ZnO(0001), with 5.6 bridging OH per nm²", "note": "1s of N in aniline, bonded to 2 H and C, and to Zn of the surface; its own record has a doubt", "r²SCAN": 403.14, "HSE06": 403.16, "PBEsol": 403.09}, {"member": "hydroxylated monoclinic ZrO₂(-111), with 4.5 bridging OH per nm²", "note": "1s of N in aniline, bonded to 2 H and C, and to Zr of the surface; its sort is unchecked against measurements", "r²SCAN": 404.4, "HSE06": 404.46, "PBEsol": 404.39}, {"member": "hydroxylated hexagonal La₂O₃(0001), with 10.0 OH per nm²", "note": "1s of N in aniline, bonded to 2 H and C, and to La of the surface; its own record has a doubt; its sort is unchecked against measurements. Its energy was slow to settle, as La₂O₃'s is without a hole too.", "r²SCAN": 403.28, "HSE06": 403.31, "PBEsol": 403.23}, {"member": "hydroxylated monoclinic HfO₂(-111), with 2.3 terminal OH and 2.3 bridging OH per nm²", "note": "1s of N in aniline, bonded to 2 H and C, and to Hf of the surface; its sort is unchecked against measurements", "r²SCAN": 404.83, "HSE06": 404.88, "PBEsol": 404.79}], "agreement": {"margin": 0.1, "all methods": {"on_each_member's_sign": {"agree": 7, "disagree": 0}, "on_each_pair's_order": {"agree": 20, "disagree": 0, "too_close_to_tell": 1}}, "HSE06 against r²SCAN": {"on_each_member's_sign": {"agree": 7, "disagree": 0}, "on_each_pair's_order": {"agree": 20, "disagree": 0, "too_close_to_tell": 1}, "mean_difference": 0.0357, "mean_absolute_difference_as_percent_of_the_mean_size": 0.0, "mean_absolute_difference_in_changes_between_members_as_percent_of_their_mean_size": 3.5}, "PBEsol against r²SCAN": {"on_each_member's_sign": {"agree": 7, "disagree": 0}, "on_each_pair's_order": {"agree": 20, "disagree": 0, "too_close_to_tell": 1}, "mean_difference": -0.0271, "mean_absolute_difference_as_percent_of_the_mean_size": 0.0, "mean_absolute_difference_in_changes_between_members_as_percent_of_their_mean_size": 2.7}}}, {"quantity": "shift from free aniline's N bonded to 2 H and C, in eV", "methods_and_checks": ["Plane-wave PAW DFT in VASP 6.6.1, as the difference of total energies with and without a core hole, corrected on a surface for the hole's periodic images. Each functional takes the same structure, which r²SCAN+rVV10 in our DFT code relaxed, mostly from a learned potential's proposal. Each element's binding energies are tied to one measured line, so the functionals' agreement on their size shows little, and it's their changes between members that test them. The runs have a frozen core, and on our test molecules r²SCAN's 2p shifts of Al, Si, P and S were on average 6 to 7% larger than all-electron PySCF's, by up to 0.6 eV, and some metals' were off by as large a share or more. A small shift whose initial- and final-state parts nearly cancel can be off by a larger one. A member with unlike atoms of an element gives the sort that its note names. Unless the quantity names an element, that atom can be of another element from one member to the next, as the one that binds comes first. Outside metals each face has its own zero, its vacuum level, so a change of binding energy between faces includes that of their potentials, and spectra wouldn't show it as it stands. Members can differ in their site and coverage, and their own records have the known errors."], "members": [{"member": "hydroxylated α-Al₂O₃(0001), with 15.3 bridging OH per nm²", "note": "1s of N in aniline (which has no bond to the surface), bonded to 2 H and C; counted from free aniline's N bonded to 2 H and C", "r²SCAN": -0.51, "HSE06": -0.51, "PBEsol": -0.53}, {"member": "α-cristobalite SiO₂(101) with 4.9 single silanols per nm²", "note": "1s of N in aniline (which has no bond to the surface), bonded to 2 H and C; counted from free aniline's N bonded to 2 H and C; its sort is unchecked against measurements", "r²SCAN": 0.01, "HSE06": 0.02, "PBEsol": -0.01}, {"member": "hydroxylated anatase TiO₂(001), with 4.7 terminal OH per nm²", "note": "1s of N in aniline, bonded to 2 H and C, and to Ti of the surface; counted from free aniline's N bonded to 2 H and C", "r²SCAN": 0.37, "HSE06": 0.48, "PBEsol": 0.3}, {"member": "hydroxylated wurtzite ZnO(0001), with 5.6 bridging OH per nm²", "note": "1s of N in aniline, bonded to 2 H and C, and to Zn of the surface; counted from free aniline's N bonded to 2 H and C; its own record has a doubt", "r²SCAN": -2.15, "HSE06": -2.12, "PBEsol": -2.22}, {"member": "hydroxylated monoclinic ZrO₂(-111), with 4.5 bridging OH per nm²", "note": "1s of N in aniline, bonded to 2 H and C, and to Zr of the surface; counted from free aniline's N bonded to 2 H and C; its sort is unchecked against measurements", "r²SCAN": -0.88, "HSE06": -0.82, "PBEsol": -0.91}, {"member": "hydroxylated hexagonal La₂O₃(0001), with 10.0 OH per nm²", "note": "1s of N in aniline, bonded to 2 H and C, and to La of the surface; counted from free aniline's N bonded to 2 H and C; its own record has a doubt; its sort is unchecked against measurements. Its energy was slow to settle, as La₂O₃'s is without a hole too.", "r²SCAN": -2.0, "HSE06": -1.97, "PBEsol": -2.08}, {"member": "hydroxylated monoclinic HfO₂(-111), with 2.3 terminal OH and 2.3 bridging OH per nm²", "note": "1s of N in aniline, bonded to 2 H and C, and to Hf of the surface; counted from free aniline's N bonded to 2 H and C; its sort is unchecked against measurements", "r²SCAN": -0.45, "HSE06": -0.4, "PBEsol": -0.52}], "agreement": {"margin": 0.1, "all methods": {"on_each_member's_sign": {"agree": 6, "disagree": 0, "too_close_to_tell": 1}, "on_each_pair's_order": {"agree": 20, "disagree": 0, "too_close_to_tell": 1}}, "HSE06 against r²SCAN": {"on_each_member's_sign": {"agree": 6, "disagree": 0, "too_close_to_tell": 1}, "on_each_pair's_order": {"agree": 20, "disagree": 0, "too_close_to_tell": 1}, "mean_difference": 0.0414, "mean_absolute_difference_as_percent_of_the_mean_size": 4.6, "mean_absolute_difference_in_changes_between_members_as_percent_of_their_mean_size": 3.7}, "PBEsol against r²SCAN": {"on_each_member's_sign": {"agree": 6, "disagree": 0, "too_close_to_tell": 1}, "on_each_pair's_order": {"agree": 20, "disagree": 0, "too_close_to_tell": 1}, "mean_difference": -0.0514, "mean_absolute_difference_as_percent_of_the_mean_size": 5.7, "mean_absolute_difference_in_changes_between_members_as_percent_of_their_mean_size": 2.7}}}, {"quantity": "C 1s binding energy from the clean face's vacuum level, in eV", "methods_and_checks": ["Plane-wave PAW DFT in VASP 6.6.1, as the difference of total energies with and without a core hole, corrected on a surface for the hole's periodic images. Each functional takes the same structure, which r²SCAN+rVV10 in our DFT code relaxed, mostly from a learned potential's proposal. Each element's binding energies are tied to one measured line, so the functionals' agreement on their size shows little, and it's their changes between members that test them. The runs have a frozen core, and on our test molecules r²SCAN's 2p shifts of Al, Si, P and S were on average 6 to 7% larger than all-electron PySCF's, by up to 0.6 eV, and some metals' were off by as large a share or more. A small shift whose initial- and final-state parts nearly cancel can be off by a larger one. A member with unlike atoms of an element gives the sort that its note names. Unless the quantity names an element, that atom can be of another element from one member to the next, as the one that binds comes first. Outside metals each face has its own zero, its vacuum level, so a change of binding energy between faces includes that of their potentials, and spectra wouldn't show it as it stands. Members can differ in their site and coverage, and their own records have the known errors."], "members": [{"member": "hydroxylated α-Al₂O₃(0001), with 15.3 bridging OH per nm²", "note": "1s of C in aniline (which has no bond to the surface), bonded to 2 C and N", "r²SCAN": 290.74, "HSE06": 290.8, "PBEsol": 290.77}, {"member": "α-cristobalite SiO₂(101) with 4.9 single silanols per nm²", "note": "1s of C in aniline (which has no bond to the surface), bonded to 2 C and N; its sort is unchecked against measurements", "r²SCAN": 291.54, "HSE06": 291.61, "PBEsol": 291.57}, {"member": "hydroxylated anatase TiO₂(001), with 4.7 terminal OH per nm²", "note": "1s of C in aniline, bonded to 2 C and N", "r²SCAN": 291.31, "HSE06": 291.39, "PBEsol": 291.31}, {"member": "hydroxylated wurtzite ZnO(0001), with 5.6 bridging OH per nm²", "note": "1s of C in aniline, bonded to N and 2 C; its own record has a doubt", "r²SCAN": 289.77, "HSE06": 289.93, "PBEsol": 289.71}, {"member": "hydroxylated monoclinic ZrO₂(-111), with 4.5 bridging OH per nm²", "note": "1s of C in aniline, bonded to 2 C and N; its sort is unchecked against measurements", "r²SCAN": 290.58, "HSE06": 290.67, "PBEsol": 290.6}, {"member": "hydroxylated hexagonal La₂O₃(0001), with 10.0 OH per nm²", "note": "1s of C in aniline, bonded to N and 2 C; its own record has a doubt; its sort is unchecked against measurements. Its energy was slow to settle, as La₂O₃'s is without a hole too.", "r²SCAN": 290.32, "HSE06": 290.44, "PBEsol": 290.29}, {"member": "hydroxylated monoclinic HfO₂(-111), with 2.3 terminal OH and 2.3 bridging OH per nm²", "note": "1s of C in aniline, bonded to 2 C and N; its sort is unchecked against measurements", "r²SCAN": 291.09, "HSE06": 291.18, "PBEsol": 291.09}], "agreement": {"margin": 0.1, "all methods": {"on_each_member's_sign": {"agree": 7, "disagree": 0}, "on_each_pair's_order": {"agree": 21, "disagree": 0}}, "HSE06 against r²SCAN": {"on_each_member's_sign": {"agree": 7, "disagree": 0}, "on_each_pair's_order": {"agree": 21, "disagree": 0}, "mean_difference": 0.0957, "mean_absolute_difference_as_percent_of_the_mean_size": 0.0, "mean_absolute_difference_in_changes_between_members_as_percent_of_their_mean_size": 5.3}, "PBEsol against r²SCAN": {"on_each_member's_sign": {"agree": 7, "disagree": 0}, "on_each_pair's_order": {"agree": 21, "disagree": 0}, "mean_difference": -0.00143, "mean_absolute_difference_as_percent_of_the_mean_size": 0.0, "mean_absolute_difference_in_changes_between_members_as_percent_of_their_mean_size": 5.3}}}, {"quantity": "shift from free aniline's C bonded to N and 2 C, in eV", "methods_and_checks": ["Plane-wave PAW DFT in VASP 6.6.1, as the difference of total energies with and without a core hole, corrected on a surface for the hole's periodic images. Each functional takes the same structure, which r²SCAN+rVV10 in our DFT code relaxed, mostly from a learned potential's proposal. Each element's binding energies are tied to one measured line, so the functionals' agreement on their size shows little, and it's their changes between members that test them. The runs have a frozen core, and on our test molecules r²SCAN's 2p shifts of Al, Si, P and S were on average 6 to 7% larger than all-electron PySCF's, by up to 0.6 eV, and some metals' were off by as large a share or more. A small shift whose initial- and final-state parts nearly cancel can be off by a larger one. A member with unlike atoms of an element gives the sort that its note names. Unless the quantity names an element, that atom can be of another element from one member to the next, as the one that binds comes first. Outside metals each face has its own zero, its vacuum level, so a change of binding energy between faces includes that of their potentials, and spectra wouldn't show it as it stands. Members can differ in their site and coverage, and their own records have the known errors."], "members": [{"member": "hydroxylated α-Al₂O₃(0001), with 15.3 bridging OH per nm²", "note": "1s of C in aniline (which has no bond to the surface), bonded to 2 C and N; counted from free aniline's C bonded to N and 2 C", "r²SCAN": -0.6, "HSE06": -0.61, "PBEsol": -0.63}, {"member": "α-cristobalite SiO₂(101) with 4.9 single silanols per nm²", "note": "1s of C in aniline (which has no bond to the surface), bonded to 2 C and N; counted from free aniline's C bonded to N and 2 C; its sort is unchecked against measurements", "r²SCAN": 0.2, "HSE06": 0.2, "PBEsol": 0.17}, {"member": "hydroxylated anatase TiO₂(001), with 4.7 terminal OH per nm²", "note": "1s of C in aniline, bonded to 2 C and N; counted from free aniline's C bonded to N and 2 C", "r²SCAN": -0.03, "HSE06": -0.01, "PBEsol": -0.09}, {"member": "hydroxylated wurtzite ZnO(0001), with 5.6 bridging OH per nm²", "note": "1s of C in aniline, bonded to N and 2 C; counted from free aniline's C bonded to N and 2 C; its own record has a doubt", "r²SCAN": -1.57, "HSE06": -1.48, "PBEsol": -1.69}, {"member": "hydroxylated monoclinic ZrO₂(-111), with 4.5 bridging OH per nm²", "note": "1s of C in aniline, bonded to 2 C and N; counted from free aniline's C bonded to N and 2 C; its sort is unchecked against measurements", "r²SCAN": -0.75, "HSE06": -0.74, "PBEsol": -0.8}, {"member": "hydroxylated hexagonal La₂O₃(0001), with 10.0 OH per nm²", "note": "1s of C in aniline, bonded to N and 2 C; counted from free aniline's C bonded to N and 2 C; its own record has a doubt; its sort is unchecked against measurements. Its energy was slow to settle, as La₂O₃'s is without a hole too.", "r²SCAN": -1.02, "HSE06": -0.96, "PBEsol": -1.11}, {"member": "hydroxylated monoclinic HfO₂(-111), with 2.3 terminal OH and 2.3 bridging OH per nm²", "note": "1s of C in aniline, bonded to 2 C and N; counted from free aniline's C bonded to N and 2 C; its sort is unchecked against measurements", "HSE06": -0.23, "PBEsol": -0.31}]}, {"quantity": "shift from free aniline's C bonded to H and 2 C, in eV", "methods_and_checks": ["Plane-wave PAW DFT in VASP 6.6.1, as the difference of total energies with and without a core hole, corrected on a surface for the hole's periodic images. Each functional takes the same structure, which r²SCAN+rVV10 in our DFT code relaxed, mostly from a learned potential's proposal. Each element's binding energies are tied to one measured line, so the functionals' agreement on their size shows little, and it's their changes between members that test them. The runs have a frozen core, and on our test molecules r²SCAN's 2p shifts of Al, Si, P and S were on average 6 to 7% larger than all-electron PySCF's, by up to 0.6 eV, and some metals' were off by as large a share or more. A small shift whose initial- and final-state parts nearly cancel can be off by a larger one. A member with unlike atoms of an element gives the sort that its note names. Unless the quantity names an element, that atom can be of another element from one member to the next, as the one that binds comes first. Outside metals each face has its own zero, its vacuum level, so a change of binding energy between faces includes that of their potentials, and spectra wouldn't show it as it stands. Members can differ in their site and coverage, and their own records have the known errors."], "members": [{"member": "hydroxylated α-Al₂O₃(0001), with 15.3 bridging OH per nm²", "note": "1s of C in aniline (which has no bond to the surface), bonded to H and 2 C; counted from free aniline's C bonded to H and 2 C (the one at 289.86 eV in r²SCAN, 1.39 and 1.40 Å from its heavy neighbours). Of its like atoms that share a line, only the one with the hole gives the shift. They differ in the gas, so a step to another member can include a change of atom.", "r²SCAN": -0.49, "HSE06": -0.49, "PBEsol": -0.53}, {"member": "α-cristobalite SiO₂(101) with 4.9 single silanols per nm²", "note": "1s of C in aniline (which has no bond to the surface), bonded to H and 2 C; counted from free aniline's C bonded to H and 2 C (the one at 290.07 eV in r²SCAN, 1.39 and 1.39 Å from its heavy neighbours); its sort is unchecked against measurements. Of its like atoms that share a line, only the one with the hole gives the shift. They differ in the gas, so a step to another member can include a change of atom.", "r²SCAN": 0.15, "HSE06": 0.14, "PBEsol": 0.11}, {"member": "hydroxylated anatase TiO₂(001), with 4.7 terminal OH per nm²", "note": "1s of C in aniline, bonded to H and 2 C; counted from free aniline's C bonded to H and 2 C (the one at 289.86 eV in r²SCAN, 1.39 and 1.40 Å from its heavy neighbours). Of its like atoms that share a line, only the one with the hole gives the shift. They differ in the gas, so a step to another member can include a change of atom.", "r²SCAN": 0.05, "HSE06": 0.08, "PBEsol": -0.03}, {"member": "hydroxylated wurtzite ZnO(0001), with 5.6 bridging OH per nm²", "note": "1s of C in aniline, bonded to H and 2 C; counted from free aniline's C bonded to H and 2 C (the one at 289.86 eV in r²SCAN, 1.39 and 1.40 Å from its heavy neighbours); its own record has a doubt. Of its like atoms that share a line, only the one with the hole gives the shift. They differ in the gas, so a step to another member can include a change of atom.", "r²SCAN": -1.42, "HSE06": -1.37, "PBEsol": -1.54}, {"member": "hydroxylated monoclinic ZrO₂(-111), with 4.5 bridging OH per nm²", "note": "1s of C in aniline, bonded to H and 2 C; counted from free aniline's C bonded to H and 2 C (the one at 289.86 eV in r²SCAN, 1.39 and 1.40 Å from its heavy neighbours); its sort is unchecked against measurements. Of its like atoms that share a line, only the one with the hole gives the shift. They differ in the gas, so a step to another member can include a change of atom.", "r²SCAN": -0.56, "HSE06": -0.54, "PBEsol": -0.6}, {"member": "hydroxylated hexagonal La₂O₃(0001), with 10.0 OH per nm²", "note": "1s of C in aniline, bonded to H and 2 C; counted from free aniline's C bonded to H and 2 C (the one at 289.86 eV in r²SCAN, 1.39 and 1.40 Å from its heavy neighbours); its own record has a doubt; its sort is unchecked against measurements. Its energy was slow to settle, as La₂O₃'s is without a hole too. Of its like atoms that share a line, only the one with the hole gives the shift. They differ in the gas, so a step to another member can include a change of atom.", "r²SCAN": -0.93, "HSE06": -0.89, "PBEsol": -1.01}, {"member": "hydroxylated monoclinic HfO₂(-111), with 2.3 terminal OH and 2.3 bridging OH per nm²", "note": "1s of C in aniline, bonded to H and 2 C; counted from free aniline's C bonded to H and 2 C (the one at 289.86 eV in r²SCAN, 1.39 and 1.40 Å from its heavy neighbours); its sort is unchecked against measurements. Of its like atoms that share a line, only the one with the hole gives the shift. They differ in the gas, so a step to another member can include a change of atom.", "r²SCAN": 0.0, "HSE06": 0.03, "PBEsol": -0.09}], "agreement": {"margin": 0.1, "all methods": {"on_each_member's_sign": {"agree": 5, "disagree": 0, "too_close_to_tell": 2}, "on_each_pair's_order": {"agree": 18, "disagree": 0, "too_close_to_tell": 3}}, "HSE06 against r²SCAN": {"on_each_member's_sign": {"agree": 5, "disagree": 0, "too_close_to_tell": 2}, "on_each_pair's_order": {"agree": 18, "disagree": 0, "too_close_to_tell": 3}, "mean_difference": 0.0229, "mean_absolute_difference_as_percent_of_the_mean_size": 5.0, "mean_absolute_difference_in_changes_between_members_as_percent_of_their_mean_size": 3.7}, "PBEsol against r²SCAN": {"on_each_member's_sign": {"agree": 5, "disagree": 0, "too_close_to_tell": 2}, "on_each_pair's_order": {"agree": 18, "disagree": 0, "too_close_to_tell": 3}, "mean_difference": -0.07, "mean_absolute_difference_as_percent_of_the_mean_size": 13.6, "mean_absolute_difference_in_changes_between_members_as_percent_of_their_mean_size": 5.3}}}, {"quantity": "shift from the substrate's own line, of a surface atom that the species has changed, in eV", "methods_and_checks": ["Plane-wave PAW DFT in VASP 6.6.1, as the difference of total energies with and without a core hole, corrected on a surface for the hole's periodic images. Each functional takes the same structure, which r²SCAN+rVV10 in our DFT code relaxed, mostly from a learned potential's proposal. Each element's binding energies are tied to one measured line, so the functionals' agreement on their size shows little, and it's their changes between members that test them. The runs have a frozen core, and on our test molecules r²SCAN's 2p shifts of Al, Si, P and S were on average 6 to 7% larger than all-electron PySCF's, by up to 0.6 eV, and some metals' were off by as large a share or more. A small shift whose initial- and final-state parts nearly cancel can be off by a larger one. A member with unlike atoms of an element gives the sort that its note names. Unless the quantity names an element, that atom can be of another element from one member to the next, as the one that binds comes first. Outside metals each face has its own zero, its vacuum level, so a change of binding energy between faces includes that of their potentials, and spectra wouldn't show it as it stands. Members can differ in their site and coverage, and their own records have the known errors."], "members": [{"member": "hydroxylated anatase TiO₂(001), with 4.7 terminal OH per nm²", "note": "2p3/2 of surface Ti bonded to 5 O, and to N of the species; its own record has a doubt. Its energy was slow to settle, probably as electrons drifted into a level that the hole pulls down, so every functional's value may include some or all of that transfer.", "HSE06": -0.31, "PBEsol": -0.18}, {"member": "hydroxylated wurtzite ZnO(0001), with 5.6 bridging OH per nm²", "note": "2p3/2 of surface Zn bonded to 3 O, and to N of the species; its own record has a doubt. Its polar slab has a field that, by a PBEsol test of one ending, lowers the top's lines against the substrate's own by roughly 0.2 eV, which can be most of a shift.", "r²SCAN": 0.19, "HSE06": 0.22, "PBEsol": 0.16}, {"member": "hydroxylated monoclinic ZrO₂(-111), with 4.5 bridging OH per nm²", "note": "3d5/2 of surface Zr bonded to 6 O, and to N of the species; its sort is unchecked against measurements", "r²SCAN": -0.04, "HSE06": -0.03, "PBEsol": -0.03}, {"member": "hydroxylated hexagonal La₂O₃(0001), with 10.0 OH per nm²", "note": "1s of surface O bonded to H and 2 La; its own record has a doubt; its sort is unchecked against measurements. Its energy was slow to settle, as La₂O₃'s is without a hole too.", "r²SCAN": 2.46, "HSE06": 2.51, "PBEsol": 2.23}, {"member": "hydroxylated monoclinic HfO₂(-111), with 2.3 terminal OH and 2.3 bridging OH per nm²", "note": "4f7/2 of surface Hf bonded to 6 O, and to N of the species; its sort is unchecked against measurements", "r²SCAN": -0.29, "HSE06": -0.3, "PBEsol": -0.28}]}]}